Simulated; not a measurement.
{"material": "amorphous SiO₂/largely crystalline HfO₂ with an oxide layer of Tm", "family": "dipole layers between amorphous silica and largely crystalline hafnia", "design": {"dopant": "Tm", "codopant": null, "share": 50}, "added_cations_1e14_per_cm2": {"Tm": 7.26}, "method": "Learned potentials made this structure. NEP89 quenched the two films, and PET-MAD relaxed them, and then, with every mass set to 25 u, melted the middle of the stack at 5000 K, held it at 3200 K for 4.5 ps, cooled it to 1400 K in 9 ps and then to 100 K, and relaxed it. r²SCAN in our DFT code at 500 eV (PAW, Γ point, dipole correction) then relaxed it for up to 12 steps, towards 0.12 eV/Å. Atoms tagged 0 stayed where the potentials put them, and those tagged 2 moved as one body. The undoped stacks' and crystalline oxides' values were calculated beforehand in our DFT code, with the same PAW files. A threshold shift is the vacuum step of a blank, which is the same stack with a layer of HfO₂, less this stack's. The learned potential is poor for open 4f shells, so it melted Lu in place of Tm, and only the DFT relaxation tells the two apart. There Tm is trivalent, with its 4f electrons held in the core, so their levels are left out of the gap.", "check_against_measurements": "This method missed its check: for six elements, differences between mean shifts were 0.32 V off, where 0.25 was allowed and predicting no change gives 0.44. That supports a large change's direction, and not its size. The other quantities are unchecked. No measured shift was compared for Tm.", "limits": "There is no silicon channel, gate metal or fixed charge, and the layer was put at the interface by hand. The potentials have no explicit long-range electrostatics. PET-MAD's energies favour large dipoles more than r²SCAN's do, so it probably exaggerates differences between layers. The slab's free faces can set its gap. The melt's height is fixed by an assumed volume for each oxide, which the added thickness mostly repeats.", "note": "This is one small glass. Its step scatters from glass to glass by 0.6 to 1.2 V, depending on the layer, so only the mean of many is a prediction. A state's shares are as our DFT code divides it among the atoms, and another division would give other shares.", "caution": "Some of these results are doubtful; see the notes after them.", "zero_of_the_shifts": "The blank only adds HfO₂ to HfO₂, which should shift nothing, yet its vacuum step lies 0.26 ± 0.05 V from that of the stack with no layer, for an unknown cause. So the zero of these shifts is unsure by about that much, and those from the blank were mostly more negative than the measured ones.", "threshold_shift_of_all_cells_V": {"mean": -0.266, "standard_error": 0.083, "cells": 126, "mean_from_the_stack_with_no_layer": -0.01}, "r2SCAN": {"vacuum_step_hafnia_less_silica_eV": -2.232, "slab_gap_eV": 3.352, "highest_filled_state_shares": {"O": 0.95, "Si": 0.04, "Hf": 0.0, "Tm": 0.02}, "lowest_empty_state_shares": {"O": 0.41, "Si": 0.0, "Hf": 0.58, "Tm": 0.01}, "threshold_shift_V": 1.316, "largest_force_left_eV_per_angstrom": 0.42, "dopants": {"Tm": {"effective_coordination_number": 4.79, "oxygen_bond_angstrom": 2.172, "share_of_its_oxygens_on_Si": 0.57, "share_of_its_oxygens_on_Hf": 0.46}}, "Si_O_Si_bridges": 38, "oxygens_on_one_Si": 20, "O_O_bonds": 0}, "structure_from_the_learned_potentials": {"cell_angstrom": [10.5, 10.5, 30.0], "elements": "O O O O O O O O O O Si O O Si O Si O Si Si Si O O Si O Si Si O O O O O O O O O Si Si Si Si O O O O Si Si Si Si O O O O O O Si O Si Si Si O Si Si O O O Si O O O O O O O O O Hf O O Hf O O O O Hf Hf O Hf Hf O O O O O O O Hf Hf Hf O O O Hf O O O O Hf O O O O O Hf Hf O O O O Hf O O O Hf Hf O O Hf Hf O O O Hf O Hf O O Hf Hf O Hf O Hf O O O O O Tm Tm O Tm O O O Tm Tm O O O Tm O Tm O O Tm", "tags": "11111101011001100110110011000111111010000000110010101101010001010100000021221212222211112112111112211221111222121222221121212211222221111121221111111111111111111111", "positions_angstrom": [[8.153, 8.706, 13.095], [4.758, 5.014, 13.714], [0.382, 2.53, 11.739], [1.273, 0.523, 10.451], [9.59, 4.728, 11.678], [2.189, 7.907, 15.574], [4.453, 9.65, 7.159], [9.401, 9.781, 11.115], [8.537, 1.467, 6.71], [8.72, 7.124, 11.014], [5.793, 4.23, 14.66], [7.376, 3.233, 5.397], [0.946, 4.693, 7.399], [5.427, 9.418, 15.364], [5.71, 0.048, 10.88], [6.876, 3.673, 9.32], [5.668, 2.308, 6.922], [7.361, 1.784, 13.543], [1.604, 2.127, 10.732], [7.638, 4.477, 6.438], [7.472, 4.774, 10.337], [6.982, 2.131, 9.806], [7.037, 1.801, 6.182], [3.736, 7.984, 9.218], [2.306, 2.202, 18.758], [10.405, 10.288, 9.928], [4.227, 7.091, 6.811], [0.634, 2.072, 6.99], [2.06, 8.692, 7.292], [0.157, 7.972, 12.655], [4.866, 0.387, 15.74], [3.796, 5.676, 10.512], [8.402, 2.247, 12.362], [2.891, 2.654, 11.513], [9.945, 3.41, 14.102], [10.15, 5.696, 7.423], [9.337, 8.352, 11.905], [1.544, 3.213, 7.728], [5.978, 0.838, 9.569], [6.539, 0.26, 5.805], [0.088, 8.867, 9.124], [5.784, 6.479, 8.787], [7.687, 3.846, 7.936], [4.573, 2.698, 8.048], [8.449, 8.639, 14.737], [4.705, 6.893, 9.983], [0.469, 8.68, 7.542], [9.09, 5.178, 6.297], [5.454, 7.529, 11.248], [5.279, 3.87, 8.962], [8.626, 1.768, 19.694], [10.352, 9.984, 6.767], [6.502, 0.485, 13.442], [9.666, 3.261, 12.437], [9.738, 0.863, 8.897], [9.362, 2.632, 15.431], [5.798, 6.813, 7.18], [8.871, 5.604, 10.441], [4.536, 1.378, 9.004], [9.944, 0.983, 7.297], [3.575, 8.362, 7.629], [6.586, 5.344, 15.592], [6.461, 5.6, 6.351], [4.897, 8.704, 14.022], [6.073, 9.755, 7.022], [1.883, 6.514, 18.282], [9.519, 5.755, 8.916], [6.605, 8.215, 6.87], [3.15, 3.108, 7.387], [6.627, 10.364, 8.437], [1.504, 2.949, 9.316], [10.481, 7.232, 7.025], [4.682, 1.305, 22.786], [4.682, 8.956, 19.401], [1.18, 8.026, 24.175], [1.178, 9.28, 22.592], [6.605, 0.0, 20.942], [6.429, 5.442, 23.075], [5.108, 3.424, 15.911], [1.182, 6.555, 22.787], [6.428, 4.067, 24.545], [8.176, 9.282, 22.592], [9.93, 5.443, 23.075], [4.682, 2.774, 24.177], [3.694, 5.76, 16.501], [0.648, 6.585, 19.905], [4.85, 0.506, 20.059], [10.188, 8.283, 20.353], [8.18, 6.558, 22.785], [7.233, 7.962, 20.117], [4.704, 6.144, 19.191], [1.183, 4.029, 22.595], [9.75, 5.575, 20.948], [4.896, 8.417, 16.6], [8.42, 9.646, 20.41], [1.231, 9.785, 20.34], [9.712, 2.868, 18.388], [2.932, 1.627, 24.603], [2.93, 4.068, 24.553], [0.606, 4.242, 18.627], [8.079, 6.163, 19.834], [9.925, 1.628, 24.602], [2.932, 6.878, 24.603], [6.498, 5.074, 20.921], [7.03, 6.472, 17.909], [1.823, 4.919, 17.125], [8.474, 9.685, 18.376], [6.429, 9.318, 24.55], [8.18, 1.31, 22.777], [4.68, 6.557, 22.784], [2.982, 0.157, 20.935], [9.928, 0.192, 23.076], [4.502, 4.198, 20.349], [6.429, 6.876, 24.602], [9.93, 6.878, 24.601], [4.686, 9.281, 22.59], [4.677, 4.03, 22.594], [2.93, 0.192, 23.075], [2.321, 7.977, 20.398], [8.2, 4.158, 19.181], [1.179, 1.305, 22.792], [4.182, 7.424, 20.67], [4.682, 8.026, 24.175], [10.048, 0.169, 21.016], [2.93, 9.319, 24.544], [8.18, 2.776, 24.171], [4.738, 1.813, 17.113], [5.705, 2.438, 20.609], [8.18, 4.034, 22.589], [6.434, 1.625, 24.6], [8.179, 8.027, 24.176], [9.928, 4.07, 24.546], [6.432, 0.19, 23.074], [3.118, 5.612, 21.013], [2.938, 3.019, 19.994], [5.426, 5.253, 17.359], [7.569, 3.044, 20.753], [9.584, 6.541, 18.513], [1.18, 2.778, 24.179], [5.884, 0.647, 18.279], [2.931, 5.44, 23.08], [9.925, 9.319, 24.547], [0.388, 5.428, 15.954], [5.157, 3.62, 18.429], [2.272, 5.957, 13.467], [0.838, 1.542, 18.98], [10.15, 10.205, 17.175], [2.873, 8.222, 17.518], [10.261, 1.789, 16.55], [3.32, 4.61, 12.118], [8.782, 3.649, 16.592], [3.413, 0.991, 18.478], [8.253, 1.596, 14.927], [6.096, 9.196, 12.253], [3.812, 6.852, 14.558], [1.291, 9.446, 18.292], [2.626, 2.966, 17.313], [7.073, 9.104, 15.578], [0.66, 6.991, 14.394], [8.873, 7.094, 14.993], [8.75, 5.792, 16.611], [9.717, 9.43, 15.322], [6.601, 3.215, 13.756], [6.496, 8.727, 18.117]]}, "structure_after_r2SCAN": {"cell_angstrom": [10.5, 10.5, 30.0], "elements": "O O O O O O O O O O Si O O Si O Si O Si Si Si O O Si O Si Si O O O O O O O O O Si Si Si Si O O O O Si Si Si Si O O O O O O Si O Si Si Si O Si Si O O O Si O O O O O O O O O Hf O O Hf O O O O Hf Hf O Hf Hf O O O O O O O Hf Hf Hf O O O Hf O O O O Hf O O O O O Hf Hf O O O O Hf O O O Hf Hf O O Hf Hf O O O Hf O Hf O O Hf Hf O Hf O Hf O O O O O Tm Tm O Tm O O O Tm Tm O O O Tm O Tm O O Tm", "tags": "11111101011001100110110011000111111010000000110010101101010001010100000021221212222211112112111112211221111222121222221121212211222221111121221111111111111111111111", "positions_angstrom": [[8.526, 8.533, 13.042], [5.156, 4.838, 13.322], [0.962, 2.925, 11.843], [1.192, 0.561, 10.547], [9.68, 4.76, 11.572], [2.806, 7.934, 15.081], [4.453, 9.65, 7.159], [9.375, 9.726, 11.065], [8.537, 1.467, 6.71], [8.674, 7.128, 10.959], [6.284, 4.119, 14.215], [7.376, 3.233, 5.397], [0.946, 4.693, 7.399], [6.035, 9.441, 15.047], [5.672, -0.035, 10.829], [6.876, 3.673, 9.32], [5.668, 2.308, 6.922], [7.834, 1.646, 13.224], [1.81, 2.091, 10.676], [7.638, 4.477, 6.438], [7.469, 4.769, 10.348], [6.974, 2.134, 9.841], [7.037, 1.801, 6.182], [3.736, 7.984, 9.218], [2.9, 2.106, 18.342], [10.394, 10.296, 9.918], [4.227, 7.091, 6.811], [0.634, 2.072, 6.99], [2.06, 8.692, 7.292], [0.484, 7.84, 12.255], [5.446, 0.415, 15.331], [3.684, 5.585, 10.304], [8.994, 2.098, 12.142], [3.283, 2.344, 11.216], [10.106, 3.549, 13.983], [10.15, 5.696, 7.423], [9.56, 8.251, 11.766], [1.544, 3.213, 7.728], [5.978, 0.838, 9.569], [6.539, 0.26, 5.805], [0.088, 8.867, 9.124], [5.784, 6.479, 8.787], [7.687, 3.846, 7.936], [4.573, 2.698, 8.048], [9.005, 8.723, 14.588], [4.63, 6.825, 9.957], [0.469, 8.68, 7.542], [9.09, 5.178, 6.297], [5.288, 7.348, 11.358], [5.279, 3.87, 8.962], [9.259, 1.603, 19.377], [10.352, 9.984, 6.767], [7.14, 0.259, 13.07], [10.006, 3.348, 12.33], [9.738, 0.863, 8.897], [9.662, 2.608, 15.24], [5.798, 6.813, 7.18], [8.869, 5.593, 10.4], [4.536, 1.378, 9.004], [9.944, 0.983, 7.297], [3.575, 8.362, 7.629], [7.132, 5.26, 15.08], [6.461, 5.6, 6.351], [5.589, 8.645, 13.734], [6.073, 9.755, 7.022], [2.462, 6.4, 17.861], [9.519, 5.755, 8.916], [6.605, 8.215, 6.87], [3.15, 3.108, 7.387], [6.627, 10.364, 8.437], [1.504, 2.949, 9.316], [10.481, 7.232, 7.025], [5.307, 1.141, 22.43], [5.332, 8.825, 19.072], [1.805, 7.862, 23.82], [1.802, 9.116, 22.236], [7.242, -0.095, 20.586], [7.054, 5.278, 22.719], [5.668, 3.369, 15.537], [1.807, 6.391, 22.432], [7.053, 3.903, 24.19], [8.801, 9.118, 22.237], [10.554, 5.279, 22.72], [5.307, 2.611, 23.821], [4.266, 5.773, 16.057], [1.252, 6.407, 19.487], [5.457, 0.342, 19.682], [10.813, 8.119, 19.973], [8.804, 6.394, 22.429], [7.877, 7.854, 19.744], [5.255, 6.018, 18.767], [1.808, 3.865, 22.24], [10.374, 5.451, 20.609], [5.481, 8.472, 16.289], [9.062, 9.528, 20.038], [1.874, 9.573, 19.987], [10.296, 2.806, 18.099], [3.556, 1.463, 24.247], [3.554, 3.904, 24.198], [1.226, 4.164, 18.243], [8.674, 6.028, 19.529], [10.55, 1.464, 24.247], [3.557, 6.714, 24.247], [7.061, 4.978, 20.584], [7.596, 6.332, 17.541], [2.42, 4.832, 16.684], [9.144, 9.596, 18.023], [7.054, 9.154, 24.195], [8.805, 1.146, 22.421], [5.305, 6.393, 22.428], [3.594, 0.004, 20.58], [10.552, 0.028, 22.72], [5.113, 4.06, 19.936], [7.053, 6.712, 24.246], [10.555, 6.714, 24.246], [5.311, 9.117, 22.235], [5.302, 3.866, 22.238], [3.554, 0.028, 22.72], [2.944, 7.786, 20.031], [8.82, 4.007, 18.983], [1.804, 1.141, 22.436], [4.81, 7.249, 20.282], [5.306, 7.862, 23.819], [10.706, 0.006, 20.663], [3.555, 9.155, 24.188], [8.805, 2.612, 23.816], [5.36, 1.754, 16.771], [6.274, 2.305, 20.21], [8.805, 3.87, 22.234], [7.059, 1.461, 24.244], [8.804, 7.863, 23.821], [10.553, 3.906, 24.191], [7.057, 0.026, 22.719], [3.761, 5.45, 20.669], [3.505, 2.939, 19.58], [5.988, 5.17, 16.906], [8.16, 2.817, 20.434], [10.142, 6.372, 18.172], [1.805, 2.614, 23.824], [6.493, 0.521, 17.907], [3.556, 5.276, 22.724], [10.55, 9.156, 24.192], [0.945, 5.385, 15.594], [5.795, 3.542, 18.025], [2.683, 5.865, 13.171], [1.426, 1.439, 18.493], [10.836, 10.221, 16.883], [3.483, 8.076, 17.048], [10.717, 1.806, 16.209], [3.538, 4.345, 11.876], [9.132, 3.559, 16.46], [4.033, 0.909, 18.115], [8.538, 1.596, 14.734], [6.568, 9.009, 11.846], [4.386, 6.817, 13.93], [1.953, 9.323, 17.943], [3.233, 2.874, 16.904], [7.659, 9.172, 15.449], [1.181, 7.014, 14.062], [9.526, 7.23, 14.925], [9.306, 5.699, 16.266], [10.27, 9.613, 14.971], [6.975, 3.038, 13.274], [7.143, 8.65, 17.725]]}, "notes_on_the_results": {"known_limit": "Where our DFT code holds a lanthanide's 4f shell in the core, it uses pslibrary's PAW files with an added f projector. That projector was set by agreement with VASP, so a repeat in VASP isn't wholly independent. "}, "run_times": ["melt and quench of 2 cells with the learned potential PET-MAD, 64 runs (164 atoms): 2,026 to 4,630 s each on 4 vCPUs (AMD EPYC, Intel Xeon).", "r²SCAN relaxation in our DFT code, 127 runs (164 atoms): 117 to 1,345 s each on 16 vCPUs (AMD EPYC, Intel Xeon).", "HSE06 single point in our DFT code, 4 runs (164 atoms): 503 to 930 s each on 16 vCPUs (AMD EPYC, Intel Xeon)."]}